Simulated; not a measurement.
{"formula": "Mn2VAl", "space_group": "Fm-3m", "property": "relaxed structure and ground state", "method": {"name": "r²SCAN+D3", "program": "dft", "in_general": "The crystal is relaxed with density functional theory in a plane-wave PAW code, using r²SCAN+D3, with spin. That is r²SCAN, a meta-GGA functional, with the D3(BJ) correction for dispersion forces. DFT starts from a learned potential's guess (PET-MAD or PET-OMat) where that lies near the starting structure, and from the starting structure too where the guess goes far. A few collinear magnetic orders are tried wherever a moment survives, and the relaxation keeps the starting symmetry unless such an order lowers it. All this is at 0 K, for perfectly ordered crystals, without zero-point energy, spin–orbit coupling or a Hubbard U. D3 adds an attraction between pairs of atoms, whose strength goes by their elements and their numbers of neighbours. It is used with Becke–Johnson damping and without its three-body term. D4 has one, but its pair terms differ too, since they depend on charges and have other fitted numbers. In the binding between layers, chains or molecules, that difference outweighed the triples in about half of 38 crystals that we compared. For some elements the pairs' strength can change abruptly with the number of neighbours, which put steps of up to 75 meV per atom in the energies of their measured crystals as we scaled the cells. Such steps turned up with Cr, Mn, Fe, Co, Ni, Ge, Mo, Tc, Ru, Pd, In, Sn, W, Re, Tl and Pb, though seldom with some of them.", "caveats": ["In our tests, without D3, r²SCAN made most magnetic metals' net moments too large, a few by over half. A weak moment can be several times too large, and even a large one may not be real."]}, "notes": ["In our tests, without D3, r²SCAN made most magnetic metals' net moments too large, a few by over half. A weak moment can be several times too large, and even a large one may not be real.", "The dispersion term of r²SCAN+D3 can change abruptly with an atom's number of neighbours. As we scaled measured crystals' cells, this put steps of up to 75 meV per atom in the energies of some with Mn. We didn't check this crystal or its elements' references for such a step. One could make its cell and energy wrong."], "values": {"volume_Å3_per_atom": 13.59, "density_g_per_cm3": 5.74, "formation_energy_eV_per_atom": -0.359, "band_gap_eV": 0.0, "magnetic_order": "ferrimagnetic", "net_spin_moment_μB_per_formula_unit": 4.14, "largest_atomic_spin_moment_μB": 3.23}, "structure": {"cell": {"a": 6.014}, "sites": [["Mn", "8c", 0.25, 0.25, 0.25], ["V", "4a", 0, 0, 0], ["Al", "4b", 0.5, 0.5, 0.5]], "relaxed_in": "r²SCAN+D3", "starting_structure": "a calculated one from the Materials Project", "before_relaxation": {"space_group": "Fm-3m", "cell": {"a": 6.061}, "sites": [["Mn", "8c", 0.25, 0.25, 0.25], ["V", "4a", 0, 0, 0], ["Al", "4b", 0.5, 0.5, 0.5]]}}, "notes_on_the_results": {"notes": ["Relaxed Mn₂VAl: space group Fm-3m, 4 atoms in the primitive cell, 13.59 Å³ per atom, 5.74 g/cm³", "Neighbours: Mn has 4 V at 2.60 Å, 4 Al at 2.60 Å and 6 Mn at 3.01 Å. V has 8 Mn at 2.60 Å and 6 Al at 3.01 Å. Al has 8 Mn at 2.60 Å and 6 V at 3.01 Å.", "Formation energy: −0.359 eV per atom, from antiferromagnetic δ-Mn (space group Im-3m, not its usual form), bcc V (space group Im-3m) and fcc Al (space group Fm-3m).", "Magnetism: ferrimagnetic, with a net moment of 4.14 μB per formula unit (μ₀M = 0.887 T). Spins are opposed in all of the Mn–V pairs at 2.60 Å and in none of the Mn–Mn pairs at 3.01 Å. The moments within atomic spheres, whose radii are about 0.4 of each atom's shortest bond and so grow with it, are Mn 3.23, V −1.96, Al −0.05 μB.", "This is the lowest state found from eight collinear starts. On the structure relaxed from parallel spins, rougher runs with fewer k-points give the states these energies in meV per Mn or V atom, by the share of pairs that are opposed: this order (all of Mn–V at 2.61 Å and none of Mn–Mn at 3.01 Å), 0; 3/4 of Mn–V at 2.61 Å and half of Mn–Mn at 3.01 Å (1.4 μB on V), +188; 2/3 of Mn–Mn at 3.01 Å (no moment on V), +265. Some spins of a parallel start turned over by themselves, so there is no relaxed parallel state to compare with. The list leaves out further states, from +309 up.", "Band gap (r²SCAN+D3): none, so it is a metal. The density of states at the Fermi level, averaged over about 0.1 eV, is 0.40 per eV per atom. Its spin polarisation is 18%, in favour of the majority spin."]}, "run_times": {"this_calculation": ["r²SCAN+D3 single point, 5 runs (spin-polarised): from 4 s (4 atoms, 8×8×8 k-mesh, light settings) to 21 s (4 atoms, 6×6×6 k-mesh) on 4 vCPUs, summing to 61 s.", "r²SCAN+D3 relaxation, 2 runs (4 atoms, 9×9×9 k-mesh, spin-polarised): 6 s (4 steps) and 10 s (5 steps) on 4 vCPUs.", "r²SCAN+D3 relaxation, 5 runs (spin-polarised): from 5 s (8 atoms, 392 k-points, 6 steps) to 19 s (4 atoms, 16×16×16 k-mesh, 5 steps) on 16 vCPUs, summing to 50 s.", "r²SCAN+D3 single point, 19 runs: from 3 s (4 atoms, 9×9×9 k-mesh, light settings) to 24 s (8 atoms, 864 k-points, spin-polarised) on 4 vCPUs, summing to 2.6 min.", "r²SCAN+D3 relaxation (4 atoms, 9×9×9 k-mesh, spin-polarised, 4 steps): 20 s on 4 vCPUs (Intel Xeon).", "r²SCAN+D3 single point with band energies (4 atoms, 16×16×16 k-mesh, bands at 145 k-points, spin-polarised): 10 s on 4 vCPUs (Intel Xeon).", "s-dftd3, D3 dispersion energies at several volumes (4 atoms): 1 s on 4 vCPUs (Intel Xeon).", "Together these used 31 vCPU-minutes."]}}